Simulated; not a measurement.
{"formula": "Ba3Sr3Sb2As4", "space_group": "P-62m", "property": "electric field gradients and quadrupole couplings", "method": {"name": "r²SCAN+rVV10", "program": "dft", "known_error": "In our tests on 74 crystals, 83 quadrupole couplings of various elements lay typically 10% from the measured ones, and within 25% four times in five, though small ones can be far off."}, "notes": ["The gradients are for atoms at rest. Vzz is the tensor's principal value of largest size. A coupling is the size of eQVzz/h, for the isotope's tabulated quadrupole moment Q (Stone, IAEA, INDC(NDS)-0833, 2021).", "Spin–orbit coupling is left out, which can move the gradients at and beside Sb. In our tests it moved some heavy elements' by next to nothing, and Bi's in Bi₂Se₃ by over half.", "The remaining notes are on the crystal's structure and ground state.", "With spin–orbit coupling a gap in r²SCAN+rVV10 is usually too narrow, so it needn't be nearer the real one than the gap without."], "caution": "The crystal's structure or ground state is in some doubt; see the notes after the results.", "values": {"sites": {"Ba": {"Vzz_1e21_V_per_m2": -5.31, "asymmetry": 0.53, "isotope": "137Ba", "quadrupole_coupling_size_MHz": 30.3, "highest_NQR_line_MHz": 15.8}, "Sr": {"Vzz_1e21_V_per_m2": 1.55, "asymmetry": 0.45, "isotope": "87Sr", "quadrupole_coupling_size_MHz": 11.4, "highest_NQR_line_MHz": 1.87}, "Sb": {"Vzz_1e21_V_per_m2": 45.3, "asymmetry": 0.0, "isotope": "121Sb", "quadrupole_coupling_size_MHz": 595, "highest_NQR_line_MHz": 178}, "As": {"Vzz_1e21_V_per_m2": 31.7, "asymmetry": 0.0, "Vzz_axis": "along c (towards a neighbouring As)", "isotope": "75As", "quadrupole_coupling_size_MHz": 238, "highest_NQR_line_MHz": 119}}}, "structure": {"cell": {"a": 8.626, "c": 6.579}, "sites": [["Ba", "3f", 0.3696, 0, 0], ["Sr", "3g", 0.6729, 0, 0.5], ["Sb", "2e", 0, 0, 0.2187], ["As", "4h", "1/3", "2/3", 0.307]], "relaxed_in": "r²SCAN+rVV10", "starting_structure": "a calculated one from the Open Quantum Materials Database"}, "ground_state": {"method": "r²SCAN+rVV10", "program": "dft", "energy_above_hull_meV_per_atom": 14, "magnetic_order": "none"}, "notes_on_the_results": {"notes": ["By Löwdin's projections, As's p orbital along the axis of Vzz holds 0.93 electrons, and the two across it 1.46 each on average. These counts move charge from anions to cations, so they compare only between sites with like neighbours, and to about 0.03 electron. In our tests such counts followed large changes of a gradient, but not always those of about 10%.", "The remaining notes are on the crystal's structure and ground state.", "In r²SCAN+rVV10, a gap as narrow as this crystal's is often half the real one, or less."]}, "run_times": {"this_property": ["r²SCAN+rVV10 single point with electric field gradients (12 atoms, 150 k-points): 28 s on 4 vCPUs (AMD EPYC).", "r²SCAN+rVV10 single point (12 atoms, 150 k-points): 45 s on 4 vCPUs (AMD EPYC).", "Together these used 4.9 vCPU-minutes."]}}